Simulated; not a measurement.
{"fragment": "Ir(CH2CHCH2)(CH2CHCH)", "formula": "IrC6H9", "face": "Ir(100)", "about": "Part of a network of reactions for the thermal atomic layer deposition of Ir on itself. The slab was cut from the crystal at rev-vdW-DF2's lattice (a = 3.859 Å), and is 7.7 Å thick, with its lowest 60% of atoms held. In rev-vdW-DF2 its surface energy is 22% above that of the lowest face that was tried, (111). In rev-vdW-DF2's tests of this slab with Cl, CO and an adatom, a finer k-mesh than the energies' moved an energy of adsorption by up to 0.009 eV (0.5%), a wider cell (where the site was the same) by 0.02 eV (0.9%), and more held layers by 0.06 eV (3.3%), where the percentages are of those energies' mean size. This face is as it was cut. A real clean Ir(100) takes on a denser, nearly hexagonal top layer, which many adsorbates undo, and which wasn't calculated.", "method": "Plane-wave PAW DFT. rev-vdW-DF2 made the structures and vibrations, from starts that learned potentials proposed, and r²SCAN+rVV10, optB88-vdW and RPBE are single points on those structures. optB88-vdW is close kin to rev-vdW-DF2, so their agreement shows little, and RPBE has no dispersion, so it binds large fragments too weakly. A star marks what is adsorbed. Each fragment is alone in its cell on a clean face, where a film that grows is crowded and rough. Energies are electronic, with no zero-point energy unless they say so. The slab is Ir80, with its lowest 48 atoms held, in a cell of 1.19 nm² by 25 Å, with a dipole correction. Its k-mesh is 2×2 shifted for structures and 3×3 shifted for energies, which are extrapolated from a Gaussian smearing of 0.2 eV. Each energy had a search for lower electronic states. rev-vdW-DF2's also tested for a magnet, and the other methods have spin only where it found one. Free molecules and solids were relaxed in rev-vdW-DF2 too, in cells and meshes of their own, and each method has one cutoff for them and the slab. Atoms count as bonded within 1.22 times the sum of their covalent radii plus 0.1 Å, and hollows of different stacking aren't told apart. Wavenumbers are with the slab held still, so by the reduced mass the stretch of a bond to one of its atoms is too low, by up to about half where that atom is much the lighter.", "search": "The learned potential PET-MAD relaxed 112 starts, which were made by docking it at random sites. It then tried 96 changes to the lowest. Another learned potential relaxed 144 more starts. DFT relaxed 5 of the proposed structures.", "known_errors": ["Against 9 binding energies of H, O and small molecules on Ru, Rh and Ir, derived from measurements, the mean absolute error was 0.33 eV (29% of the mean size) in rev-vdW-DF2, 0.49 (43%) in r²SCAN+rVV10, 0.33 (29%) in optB88-vdW and 0.29 (25%) in RPBE. In rev-vdW-DF2, all of them were too strong. RPBE's error is mostly that of NH₃ and two alkanes, which it binds too weakly or not at all. In rev-vdW-DF2, 7 differences between them of over 0.2 eV (0.61 on average) were 25% off, and 100% had the right sign. So rev-vdW-DF2 missed our pass mark (0.2 eV and 25%, with differences under 50% off and 85% right in sign). Trends between faces are barely tested. No measured case had a halogen, a precursor or a large ligand, or was on Mo or a compound.", "In all 26 whole reactions that were checked against tabulated enthalpies (of metal halides, carbonyls and RuO₄), all four methods put the way from the gaseous precursor to the film too far uphill, by a mean 1.6 to 1.9 eV a molecule (47% to 57% of the mean size). Their spread doesn't show this error, and how it's shared among the steps is unknown.", "A random 75 early fragments were searched again, about three times as hard and from another seed. In rev-vdW-DF2 that found a state over 0.1 eV lower (3% of a mean formation energy) in 6 of them, by at most 0.8 eV. The larger ones among them had had about 50 to 65 starts on PET-MAD, where later ones have 112."], "first_starts_that_became_something_else_on_PET-MAD": {"Ir(CH2CHCH)2* + H*": 4, "Ir(CH2CHCH2)(CH2CCH)* + H*": 3, "IrH(CH2CHCH)2*": 3, "Ir(CH2CHCH2)(CH2CHC)* + H*": 3, "others": 6}, "formation_energy_eV": {"reaction": "Ir(solid) + 6 CH4(g) → Ir(CH2CHCH2)(CH2CHCH)* + 7.5 H2(g)", "rev-vdW-DF2": 3.8, "r²SCAN+rVV10": 4.09, "optB88-vdW": 3.81, "RPBE": 5.87, "range": "2.07 eV, 47% of their mean size (0.29 eV without RPBE)", "signs": "agree"}, "in_rev-vdW-DF2": {"bonded": "Ir to 4 Ir; C to 1 Ir (×3)", "bonds_to_the_slab_Å": {"Ir1–Ir(s)": [2.62, 2.64, 2.77, 2.79], "C10–Ir(s)": [2.06], "C12–Ir(s)": [2.23], "C14–Ir(s)": [2.14]}, "own_bonds_Å": {"Ir1–C2": 2.2, "Ir1–C5": 2.16, "C2–C5": 1.42, "Ir1–C7": 2.16, "C5–C7": 1.43, "Ir1–C10": 2.1, "C10–C12": 1.48, "C12–C14": 1.49}, "bader_charge_e": -0.04, "bader_charges_e": {"Ir1": 0.28, "C2": -0.13, "C5": -0.06, "C7": -0.11, "C10": -0.25, "C12": -0.09, "C14": -0.11}, "work_function_eV": {"clean": 5.81, "with_it": 4.6}, "d_band_centre_of_the_bonded_atoms_when_clean_eV": -2.02, "largest_move_of_a_slab_atom_Å": 0.07, "wavenumbers_cm-1": "53 74 78 118 126 144 151 205 354 371 380 392 409 498 529 541 571 697 739 771 776 854 893 901 917 927 955 1002 1009 1046 1103 1166 1170 1200 1283 1368 1378 1448 1459 2924 2954 2963 2997 3010 3027 3066 3090 3109", "poses_and_their_eV_above_it_on_the_structures_mesh": [["Ir to 4 Ir; C to 1 Ir (×3)", 0.0], ["Ir to 4 Ir; C to 1 Ir (×3)", 0.14], ["Ir to 4 Ir; C to 1 Ir (×2); C to 2 Ir", 0.16], ["Ir to 4 Ir; C to 1 Ir (×4)", 0.39]], "structure_Å": "Ir1 0.00 0.00 1.91; C2 0.65 1.74 3.09; H3 -0.27 1.99 3.63; H4 1.16 2.58 2.62; C5 1.40 0.58 3.45; H6 2.45 0.48 3.19; C7 0.62 -0.52 3.91; H8 -0.25 -0.34 4.55; H9 1.10 -1.49 4.06; C10 -1.12 -1.77 2.00; H11 -2.02 -1.56 2.61; C12 -0.72 -3.20 2.06; H13 -1.39 -3.80 2.70; C14 0.70 -3.63 2.08; H15 1.41 -2.90 2.50; H16 0.83 -4.62 2.55; Ir(s) -1.43 -1.21 0.04; Ir(s) -1.38 1.54 0.06; Ir(s) 1.40 -1.17 0.02; Ir(s) 1.36 1.54 0.02; Ir(s) -1.37 -3.90 0.05; Ir(s) 1.33 -3.91 0.05"}, "run_times": ["a search for a fragment's poses with the learned potential PET-MAD (96 atoms): 1,137 s on 16 vCPUs (Intel Xeon).", "relaxations with a learned potential, and not DFT (96 atoms): 30 s on one shared H100.", "rev-vdW-DF2 relaxation of a slab, 6 runs (80 to 96 atoms): 58 to 1,256 s each on 16 vCPUs (AMD EPYC, Intel Xeon).", "rev-vdW-DF2 single point on a slab, with a search for lower electronic states, 3 runs (80 to 96 atoms): 29 to 720 s each on 16 vCPUs (AMD EPYC, Intel Xeon).", "r²SCAN+rVV10 single point on a slab, with a search for lower electronic states, 2 runs (80 to 96 atoms): 193 to 268 s each on 16 vCPUs (AMD EPYC).", "optB88-vdW single point on a slab, with a search for lower electronic states, 2 runs (80 to 96 atoms): 49 to 161 s each on 16 vCPUs (AMD EPYC, Intel Xeon).", "RPBE single point on a slab, with a search for lower electronic states, 2 runs (80 to 96 atoms): 56 to 98 s each on 16 vCPUs (AMD EPYC, Intel Xeon).", "rev-vdW-DF2 force constants of an adsorbate by finite differences in the DFT code, 3 runs (96 atoms): 1,291 to 2,570 s each on 16 vCPUs (Intel Xeon)."]}